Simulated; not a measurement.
{"formula": "Ta4AlP", "space_group": "P4/mcc", "property": "orbital make-up of the electronic states", "method": {"name": "r²SCAN, with Löwdin's projections of the states", "program": "our DFT code", "known_error": "In our tests on 61 crystals, our DFT code and VASP agreed within 0.05 eV on a centre and 1 point on a share nine times in ten, but another choice of orbitals often changes a share by 10 to 60% of itself, and typically moves a centre by 0.1 eV, or by 0.3 for an early metal's d and 0.7 for a metal's p."}, "notes": ["Our DFT code projects the states on free atoms' orbitals, made orthogonal by Löwdin's method, and our own script averages over energy, so counts and shares are approximate.", "A shell's centre is the mean energy of the middle 80% of its filled states, over all its element's atoms, and its marks are the means around their 10% and 90% points. Its count includes its share of the bonds, so a formally empty shell has one too.", "Energies are from the Fermi level, and states are counted down to −17 eV. A shell may have gaps between its marks, so its centre is a mean and needn't be a level. Weight in a distant band can pull a mark far out, and the centre too.", "Densities of states are of both spins, and are converged to about 5%, except beside narrow peaks and in dips. Those at the Fermi level are averaged over about 0.1 eV, so beside a steep edge they take in its tail.", "The rest of the states lies in shells that aren't named, such as most elements' outer s, or in no orbital, as between the atoms. Most metals' empty p shells aren't projected on, so their neighbours' counts and shares take in part of that weight.", "These states are calculated without spin–orbit coupling, which would split Ta 5d."], "values": {"filled_shells": {"Ta 5d": {"electrons_per_atom": 4.1, "centre_eV": -2.52, "lower_mark_eV": -6.0, "upper_mark_eV": -0.7}, "Al 3p": {"electrons_per_atom": 2.4, "centre_eV": -3.46, "lower_mark_eV": -6.9, "upper_mark_eV": -1.4}, "P 3p": {"electrons_per_atom": 3.4, "centre_eV": -5.93, "lower_mark_eV": -8.8, "upper_mark_eV": -2.8}}, "states_at_the_fermi_level_per_eV_per_atom": 0.46, "mean_states_per_eV_per_atom_in_ranges_from_the_fermi_level": {"−1.5 to 0 eV": 0.5, "−0.3 to 0 eV": 0.45, "0 to 0.3 eV": 0.61, "0 to 1.5 eV": 0.58}, "shares_at_the_fermi_level_percent": {"Ta 5d": 86, "Al 3p": 3, "P 3p": 2, "the rest": 10}, "states_at_the_fermi_level_per_eV_per_atom_of_its_element": {"Ta 5d": 0.59, "Al 3p": 0.071, "P 3p": 0.047}}, "structure": {"cell": {"a": 6.159, "c": 5.139}, "sites": [["Ta", "8m", 0.1734, 0.3505, 0], ["Al", "2a", 0, 0, 0.25], ["P", "2c", 0.5, 0.5, 0.25]], "relaxed_in": "r²SCAN", "starting_structure": "a calculated one from the Alexandria database"}, "ground_state": {"method": "r²SCAN", "program": "our DFT code", "energy_above_hull_meV_per_atom": 71, "magnetic_order": "none"}, "notes_on_the_results": {"notes": ["Within 1.5 eV of the Fermi level the density of states, per eV and atom and averaged over about 0.1 eV, is highest (0.71) at +0.75 eV. Within 1.5 eV of the Fermi level it is lowest (0.41) at −0.05 eV.", "The remaining notes are on the crystal's structure and ground state.", "Spin–orbit coupling takes the ground state's density of states at the Fermi level from 0.46 to 0.28 per eV per atom."]}, "run_times": {"this_property": ["Our DFT code, r²SCAN single point with density of states (12 atoms, 252 k-points, 1,573-point k-mesh for the density of states): 19 s on 16 vCPUs (AMD EPYC)."]}}